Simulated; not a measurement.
{"formula": "BaY2ZnO5", "space_group": "Pnma", "property": "elastic stiffness", "method": {"name": "r²SCAN, from the stresses under strains of about 1% with the atoms relaxed, at 0 K", "program": "dft", "known_error": "In our tests of r²SCAN on semiconductors and insulators without moments, the bulk modulus was typically 6% from the measured one (167 crystals), and the shear modulus 4%, mostly too high (57)."}, "notes": ["The constants are the independent ones, in Voigt's notation, with x along a and y in the plane of a and b.", "The first three moduli are a polycrystal's, as Hill's means of Reuss's and Voigt's bounds, and they give the sound speeds and the Debye temperature. The hydrostatic bulk modulus is a single crystal's, in the limit of zero pressure. The minimum conductivity is Cahill's estimate of what vibrations alone would carry in the same solid fully disordered, at high temperature, and isn't the crystal's.", "An elastically stable crystal can still have unstable vibrations.", "The remaining notes are on the crystal's structure and ground state.", "The gap in r²SCAN is typically 20 to 30% too narrow, by our tests."], "structure": {"cell": {"a": 12.328, "b": 5.71, "c": 7.073}, "sites": [["Ba", "4c", 0.1004, 0.25, 0.0769], ["Y", "4c", 0.2079, 0.25, 0.6198], ["Y", "4c", 0.4255, 0.25, 0.8994], ["Zn", "4c", 0.3497, 0.25, 0.3087], ["O", "4c", 0.3993, 0.25, 0.5738], ["O", "8d", 0.0657, 0.5029, 0.6659], ["O", "8d", 0.2249, 0.4984, 0.358]], "relaxed_in": "r²SCAN", "starting_structure": "a measured one from the Crystallography Open Database"}, "values": {"bulk_modulus_GPa": 138, "shear_modulus_GPa": 67.9, "young_modulus_GPa": 175, "poisson_ratio": 0.29, "elastically_stable": true, "elastic_constants_GPa": {"C11": 246, "C12": 71.5, "C13": 100, "C22": 301, "C23": 70.1, "C33": 216, "C44": 56.9, "C55": 90.6, "C66": 39.7}, "density_g_per_cm3": 6.14, "hydrostatic_bulk_modulus_GPa": 138, "bulk_modulus_bounds_GPa": [138, 139], "shear_modulus_bounds_GPa": [63.7, 72.2], "universal_anisotropy_index": 0.67, "bulk_over_shear_modulus": 2.03, "young_moduli_along_x_y_z_GPa": [194, 270, 169], "linear_compressibilities_along_x_y_z_per_TPa": [2.27, 2.11, 2.89], "longitudinal_sound_speed_km_per_s": 6.1, "transverse_sound_speed_km_per_s": 3.32, "mean_sound_speed_km_per_s": 3.71, "debye_temperature_K": 460, "minimum_lattice_thermal_conductivity_W_per_m_K": 1.2}, "ground_state": {"method": "r²SCAN", "program": "dft", "energy_above_hull_meV_per_atom": 1, "magnetic_order": "none"}, "run_times": {"this_property": ["r²SCAN relaxation in a fixed cell for the elastic constants, 3 runs (36 atoms, 40 k-points): from 19 s (1 step) to 41 s (6 steps) on 16 vCPUs, summing to 82 s.", "r²SCAN relaxation in a fixed cell for the elastic constants, 4 runs (36 atoms, 40 k-points): from 4 s (4 steps) to 4 s (5 steps) on one H100 GPU, summing to 16 s.", "Together these used 22 vCPU-minutes and 16 s of an H100."]}}